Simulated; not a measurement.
{"formula": "Sc5NbC4", "space_group": "C2/m", "property": "electric field gradients and quadrupole couplings", "method": {"name": "r²SCAN", "program": "dft", "known_error": "In our tests on 74 crystals, 83 quadrupole couplings of various elements lay typically 10% from the measured ones, and within 25% four times in five, though small ones can be far off."}, "notes": ["The gradients are for atoms at rest. Vzz is the tensor's principal value of largest size. A coupling is the size of eQVzz/h, for the isotope's tabulated quadrupole moment Q (Stone, IAEA, INDC(NDS)-0833, 2021). A site's number counts its element's sites in the structure's order."], "caution": "Some of these results are doubtful; see the notes after them.", "values": {"sites": {"Sc1": {"Vzz_1e21_V_per_m2": 8.27, "asymmetry": 0.18, "isotope": "45Sc", "quadrupole_coupling_size_MHz": 44.0, "highest_NQR_line_MHz": 9.39}, "Sc2": {"Vzz_1e21_V_per_m2": -4.06, "asymmetry": 0.28, "isotope": "45Sc", "quadrupole_coupling_size_MHz": 21.6, "highest_NQR_line_MHz": 4.59}, "Sc3": {"Vzz_1e21_V_per_m2": -0.91, "asymmetry": 0.38, "isotope": "45Sc", "quadrupole_coupling_size_MHz": 4.81, "highest_NQR_line_MHz": 1.02}, "Nb": {"Vzz_1e21_V_per_m2": -3.13, "asymmetry": 0.85, "Vzz_axis": "towards a neighbouring C", "isotope": "93Nb", "quadrupole_coupling_size_MHz": 24.2, "highest_NQR_line_MHz": 3.78}, "C1": {"Vzz_1e21_V_per_m2": 0.65, "asymmetry": 0.87}, "C2": {"Vzz_1e21_V_per_m2": -0.52, "asymmetry": 0.39}}}, "structure": {"cell": {"a": 14.276, "b": 3.264, "c": 6.582, "beta": 103.25}, "sites": [["Sc", "2a", 0, 0, 0], ["Sc", "4i", 0.3335, 0, 0.6477], ["Sc", "4i", 0.3397, 0, 0.1862], ["Nb", "2c", 0, 0, 0.5], ["C", "4i", 0.1639, 0, 0.5859], ["C", "4i", 0.4994, 0, 0.7443]], "relaxed_in": "r²SCAN", "starting_structure": "a calculated one from the Alexandria database"}, "ground_state": {"method": "r²SCAN", "program": "dft", "energy_above_hull_meV_per_atom": 18, "magnetic_order": "none"}, "notes_on_the_results": {"notes": ["By Löwdin's projections, Nb's d orbitals hold 3.82 electrons, and dxy + dx²−y² − (dxz + dyz)/2 − dz² is −0.03, with z along the axis of Vzz. These counts move charge from anions to cations, so they compare only between sites with like neighbours, and to about 0.03 electron. A positive imbalance makes Vzz more positive, but uneven p orbitals, which aren't counted, often outweigh it.", "At Sc1, Sc2, Sc3, C1 and C2, a coarser mesh of k-points may change the gradient by up to a quarter, or by 0.04 × 10²¹ V/m² where it is small.", "Where the asymmetry is near 1, Vzz's sign and axis say little."]}, "run_times": {"this_property": ["r²SCAN single point with electric field gradients, 2 runs (10 atoms): 16 s (1,440 k-points) and 28 s (3,000 k-points) on 16 vCPUs (AMD EPYC).", "r²SCAN single point (10 atoms, 648 k-points): 14 s on 16 vCPUs (AMD EPYC).", "Together these used 15 vCPU-minutes."]}}